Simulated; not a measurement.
{"formula": "Zr5CoSb3", "space_group": "P6_3/mcm", "property": "altermagnetism and spin splitting", "method": {"name": "r²SCAN", "program": "dft", "known_error": "Its classing of a given order agreed with a second analysis for all 137 antiferromagnets in our tests, and r²SCAN overstated the largest splitting by 40% in the one metal that we set against photoemission (Yang et al., arXiv:2405.12575)."}, "notes": ["A mean splitting is over a k-mesh with points where symmetry allows no splitting, which in our tests made it typically 5% too low, and can hide most of a small one.", "The remaining notes are on the crystal's structure and ground state.", "r²SCAN puts the magnetic metals Cr, Fe and Co too low in energy beside many of their compounds, so one that has been made can seem unstable, most of all where that element is among its competing phases.", "r²SCAN can give a metal moments that are too large, or that the real one lacks, and can choose the wrong order."], "values": {"is_altermagnet": true, "largest_spin_moment_within_a_sphere_μB": 1.37, "wave_type": "g", "mean_splitting_in_the_top_1_eV_of_filled_states_eV": 0.063, "mean_splitting_in_the_bottom_1_eV_of_empty_states_eV": 0.054, "largest_splitting_in_those_filled_states_eV": 0.348, "largest_spin_polarisation_of_a_current_percent": 0, "is_clearly_below_other_sorts_of_order": false, "best_other_order_less_best_altermagnet_meV_per_magnetic_atom": 0.4}, "structure": {"cell": {"a": 8.632, "c": 5.774}, "sites": [["Zr", "4d", "1/3", "2/3", 0], ["Zr", "6g", 0.2537, 0, 0.25], ["Co", "2b", 0, 0, 0], ["Sb", "6g", 0.6097, 0, 0.25]], "relaxed_in": "r²SCAN", "starting_structure": "a calculated one from the Materials Project"}, "ground_state": {"method": "r²SCAN", "program": "dft", "energy_above_hull_meV_per_atom": 17, "magnetic_order": "antiferromagnetic"}, "notes_on_the_results": {"notes": ["In the calculated order, spins are opposed in all of the Co–Co pairs at 2.89 Å. The real crystal's pattern can be another.", "It is an altermagnet, of g-wave type. No translation or inversion takes one spin's atoms to the other's, but a sixfold screw rotation does. So the two spins' bands are split, with a sign that changes across four surfaces through Γ. Of the orders that were searched, the best that isn't an altermagnet lies within 4 meV per Co of it, which is too close to rank. That compares the best order of each sort on the structure and k-points of the search's rougher runs, and so leaves out what each gains by relaxing. An order that alternates from cell to cell is no altermagnet. For each of the 3 distinct ways to double the cell, the one that is most like this order was also run, with no atom moved from this order's own relaxed structure. The lowest of those, which alternates across the (100) planes, lies 15 meV per Co higher. The energy that is given for the best other order counts the lowest of the doubled cells too.", "The splittings leave out spin–orbit coupling, and are between each band and the same band of the other spin at its k-point. The largest splitting found in the top 1 eV of the filled states is 0.35 eV, between −0.03 and +0.32 eV from the Fermi level, at a point near k = (0.25, 0.25, 0.17). Bands are paired in order of energy, which understates a splitting where they cross. By its symmetry, a current is unpolarised in every direction. Here k is in the reciprocal axes of the conventional cell."]}, "run_times": {"this_property": ["r²SCAN single point, 4 runs (spin-polarised): from 35 s (18 atoms, 288 k-points) to 3.3 min (36 atoms, 144 k-points) on 16 vCPUs (AMD EPYC), summing to 7.3 min."]}}